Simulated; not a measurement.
{"formula": "ScHBrCl", "space_group": "P-6m2", "property": "band gap", "method": {"name": "HSE06, without phonons or spin–orbit coupling, but for the values that name the coupling", "program": "dft", "known_error": "In our tests on 150 semiconductors to which it gave 1 to 4 eV, HSE06 missed the measured gap by 0.3 eV on average, and was up to about 1 eV too narrow in ionic ones."}, "notes": ["HSE06's band edges were sought on its k-mesh, at points where the ground state's bands lie at or near their edges, and where its own levels pointed to a narrower gap. So a place that symmetry doesn't fix is usually taken from those bands, and is only rough.", "Coordinates of k are in the reciprocal axes of the conventional cell."], "structure": {"cell": {"a": 3.528, "c": 13.363}, "sites": [["Sc", "1a", 0, 0, 0], ["Sc", "1b", 0, 0, 0.5], ["H", "1c", "1/3", "2/3", 0], ["H", "1f", "2/3", "1/3", 0.5], ["Br", "2h", "1/3", "2/3", 0.3614], ["Cl", "2i", "2/3", "1/3", 0.1257]], "relaxed_in": "r²SCAN+rVV10", "starting_structure": "a calculated one from the Open Quantum Materials Database"}, "values": {"band_gap_eV": 3.66, "gap_type": "indirect, but nearly direct", "valence_top_at": "near k = (0.04, 0.03, 0)", "conduction_bottom_at": "Γ", "least_direct_gap_eV": 3.67, "least_direct_gap_at": "Γ", "band_gap_with_spin_orbit_eV": 3.63}, "ground_state": {"method": "r²SCAN+rVV10", "program": "dft", "energy_above_hull_meV_per_atom": 5, "band_gap_eV": 2.93, "magnetic_order": "none"}, "notes_on_the_results": {"notes": ["At their nearest, the two edges' k-points lie 0.12 Å⁻¹ apart.", "The gap with spin–orbit coupling is HSE06's, less the 0.03 eV that the coupling takes from the gap in r²SCAN on this structure."]}, "run_times": {"this_property": ["HSE06 single point with band energies (8 atoms, 98 k-points, bands at 4 k-points): 13 s on 16 vCPUs (Intel Xeon).", "r²SCAN single point, 2 runs (8 atoms): 5 s (98 k-points) and 6 s (363 k-points) on 4 vCPUs (AMD EPYC).", "r²SCAN single point with band energies, 3 runs (8 atoms, 98 k-points): from 5 s (bands at 13 k-points) to 7 s (bands at 52 k-points) on 4 vCPUs (AMD EPYC), summing to 18 s.", "r²SCAN+SOC single point with band energies (8 atoms, 98 k-points, with a search for the band edges over many further k-points): 6 s on 16 vCPUs (AMD EPYC).", "Together these used 7.0 vCPU-minutes.", "Of these, the runs added for a study of the band edges with spin–orbit coupling (methods run: r²SCAN, r²SCAN+SOC) used 3.5 vCPU-minutes.", "A calculation may also rest on runs that weren't added for it."]}}